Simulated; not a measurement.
{"formula": "TlCdCl3", "space_group": "Pnma", "property": "phonon spectrum", "method": {"name": "harmonic phonons by finite displacements in r²SCAN+rVV10", "program": "The DFT code for the forces and phonopy 4.13 for the interpolation, with our own scripts for the force constants and sums", "known_error": "In our tests of r²SCAN on insulators without moments, the highest optical frequency at Γ, without any longitudinal shift, was typically 1.3% from the measured one (91 crystals) and the entropy at 298 K 1.2% (62), with nine in ten within about 6 and 4%, but one soft polar mode was 30% too low."}, "notes": ["The force constants are from frozen waves at 12 distinct wavevectors, on a superlattice that is at least 15 Å across.", "The LO–TO splitting is from Born charges and ε∞ found by perturbation theory with r²SCAN.", "The sums over the modes are given whether or not the crystal survives to each temperature, and leave out anharmonicity and thermal expansion.", "An instability between the calculated wavevectors could be missed, as could a weak one to a uniform strain.", "The Debye temperature is that of a Debye spectrum with the same mean frequency, and can lie far from the usual one, which rests on the sound waves.", "The dispersion's lines are in the reciprocal axes of the conventional cell, and run from Γ up to the wave that doubles the primitive cell. A point with * is interpolated, which is least sure for the lowest branches, and can make a real mode imaginary. At ζ = 0 the longitudinal modes have their shift for that direction.", "Wavevectors q are in the reciprocal axes of the conventional cell.", "The vibrations are calculated without spin–orbit coupling, which can shift them with such heavy atoms.", "The remaining notes are on the crystal's structure and ground state.", "Without spin–orbit coupling, the gap in r²SCAN+rVV10 of a halide of Tl or Pb is typically about 10% too narrow.", "With spin–orbit coupling a gap in r²SCAN+rVV10 is usually too narrow, so it needn't be nearer the real one than the gap without."], "structure": {"cell": {"a": 8.857, "b": 3.942, "c": 14.735}, "sites": [["Tl", "4c", 0.0702, 0.25, 0.176], ["Cd", "4c", 0.3323, 0.25, 0.9431], ["Cl", "4c", 0.2096, 0.25, 0.7876], ["Cl", "4c", 0.3341, 0.25, 0.5048], ["Cl", "4c", 0.4751, 0.25, 0.103]], "relaxed_in": "r²SCAN+rVV10", "starting_structure": "a calculated one from the Materials Project"}, "values": {"has_imaginary_modes": false, "highest_frequency_cm-1": 245, "optical_frequencies_at_gamma_cm-1": [26, 27, 30, 31, 35, 35, 38, 39, 40, 41, 46, 55, 56, 57, 59, 60, 60, 61, 66, 86, 92, 97, 99, 100, 101, 101, 107, 109, 110, 116, 119, 125, 125, 133, 134, 136, 144, 155, 162, 170, 170, 174, 178, 183, 183, 191, 191, 195, 201, 209, 220, 222, 228, 232, 240, 241, 245], "frequencies_at_zone_boundary_cm-1": {"q = (0, 0, 1/2)": [15, 15, 17, 17, 31, 31, 34, 34, 37, 37, 38, 38, 39, 39, 52, 52, 60, 60, 63, 63, 68, 68, 89, 89, 98, 98, 101, 101, 110, 110, 110, 110, 119, 119, 125, 125, 134, 134, 140, 140, 163, 163, 170, 170, 172, 172, 189, 189, 191, 191, 199, 199, 221, 221, 228, 228, 241, 241, 244, 244], "q = (1/2, 0, 0)": [21, 21, 28, 28, 30, 30, 31, 31, 34, 34, 41, 41, 47, 47, 55, 55, 57, 57, 61, 61, 65, 65, 84, 84, 93, 93, 103, 103, 104, 104, 112, 112, 126, 126, 129, 129, 132, 132, 144, 144, 162, 162, 178, 178, 181, 181, 184, 184, 185, 185, 213, 213, 214, 214, 222, 222, 237, 237, 244, 244], "q = (1/2, 0, 1/2)": [24, 24, 28, 28, 30, 30, 30, 30, 33, 33, 41, 41, 52, 52, 54, 54, 55, 55, 61, 61, 64, 64, 84, 84, 93, 93, 103, 103, 104, 104, 112, 112, 126, 126, 128, 128, 136, 136, 137, 137, 169, 169, 175, 175, 181, 181, 184, 184, 188, 188, 199, 199, 219, 219, 225, 225, 238, 238, 242, 242], "q = (0, 1/2, 0)": [31, 31, 32, 32, 33, 33, 38, 38, 38, 38, 51, 51, 56, 56, 57, 57, 68, 68, 74, 74, 94, 94, 102, 102, 106, 106, 107, 107, 107, 107, 122, 122, 128, 128, 132, 132, 141, 141, 148, 148, 150, 150, 162, 162, 188, 188, 189, 189, 212, 212, 212, 212, 219, 219, 222, 222, 235, 235, 237, 237], "q = (0, 1/2, 1/2)": [31, 31, 32, 32, 33, 33, 38, 38, 39, 39, 52, 52, 56, 56, 57, 57, 68, 68, 75, 75, 94, 94, 104, 104, 104, 104, 107, 107, 108, 108, 122, 122, 128, 128, 130, 130, 145, 145, 149, 149, 152, 152, 157, 157, 187, 187, 191, 191, 210, 210, 214, 214, 219, 219, 222, 222, 235, 235, 237, 237], "q = (1/2, 1/2, 0)": [32, 32, 32, 32, 38, 38, 38, 38, 46, 46, 46, 46, 58, 58, 58, 58, 69, 69, 69, 69, 99, 99, 99, 99, 107, 107, 107, 107, 115, 115, 115, 115, 131, 131, 131, 131, 142, 142, 142, 142, 154, 154, 154, 154, 193, 193, 193, 193, 213, 213, 213, 213, 219, 219, 219, 219, 235, 235, 235, 235], "q = (1/2, 1/2, 1/2)": [32, 32, 32, 32, 38, 38, 38, 38, 46, 46, 46, 46, 58, 58, 58, 58, 69, 69, 69, 69, 99, 99, 99, 99, 107, 107, 107, 107, 115, 115, 115, 115, 131, 131, 131, 131, 142, 142, 142, 142, 154, 154, 154, 154, 193, 193, 193, 193, 214, 214, 214, 214, 219, 219, 219, 219, 235, 235, 235, 235]}, "dispersion_cm-1": {"(ζ, 0, 0)": {"ζ = 0": [0, 0, 0, 26, 27, 30, 31, 35, 35, 38, 39, 41, 41, 50, 55, 56, 59, 59, 60, 60, 61, 66, 86, 92, 97, 99, 100, 101, 107, 109, 110, 111, 116, 125, 125, 133, 134, 136, 144, 144, 161, 162, 170, 170, 174, 178, 183, 191, 191, 195, 201, 209, 217, 220, 222, 228, 232, 240, 242, 245], "ζ = 1/4*": [13, 17, 22, 25, 28, 30, 32, 34, 34, 38, 39, 39, 40, 54, 56, 58, 58, 58, 59, 59, 62, 66, 87, 88, 94, 96, 99, 100, 107, 108, 110, 112, 123, 125, 126, 130, 132, 136, 143, 144, 158, 169, 170, 174, 175, 180, 182, 189, 189, 192, 206, 211, 216, 218, 221, 225, 234, 239, 243, 245], "ζ = 1/2": [21, 21, 28, 28, 30, 30, 31, 31, 34, 34, 41, 41, 47, 47, 55, 55, 57, 57, 61, 61, 65, 65, 84, 84, 93, 93, 103, 103, 104, 104, 112, 112, 126, 126, 129, 129, 132, 132, 144, 144, 162, 162, 178, 178, 181, 181, 184, 184, 185, 185, 213, 213, 214, 214, 222, 222, 237, 237, 244, 244]}, "(0, ζ, 0)": {"ζ = 0": [0, 0, 0, 26, 27, 30, 31, 35, 35, 38, 40, 41, 41, 46, 55, 56, 57, 59, 60, 60, 61, 66, 86, 92, 99, 100, 101, 101, 107, 109, 110, 116, 119, 122, 125, 129, 133, 134, 136, 144, 155, 162, 170, 174, 178, 183, 183, 191, 191, 195, 201, 209, 220, 220, 222, 227, 232, 240, 241, 245], "ζ = 1/4": [29, 29, 30, 34, 36, 37, 38, 40, 42, 43, 44, 46, 52, 55, 57, 59, 60, 63, 73, 74, 86, 86, 87, 91, 95, 95, 102, 104, 114, 115, 115, 116, 121, 125, 128, 128, 139, 141, 143, 158, 161, 161, 163, 169, 174, 176, 184, 185, 205, 206, 213, 215, 215, 215, 220, 226, 234, 235, 236, 240], "ζ = 1/2": [31, 31, 32, 32, 33, 33, 38, 38, 38, 38, 51, 51, 56, 56, 57, 57, 68, 68, 74, 74, 94, 94, 102, 102, 106, 106, 107, 107, 107, 107, 122, 122, 128, 128, 132, 132, 141, 141, 148, 148, 150, 150, 162, 162, 188, 188, 189, 189, 212, 212, 212, 212, 219, 219, 222, 222, 235, 235, 237, 237]}, "(0, 0, ζ)": {"ζ = 0": [0, 0, 0, 26, 27, 30, 31, 35, 35, 38, 39, 40, 41, 46, 56, 56, 57, 59, 60, 60, 66, 69, 86, 92, 97, 99, 101, 101, 107, 109, 110, 116, 118, 119, 125, 125, 133, 134, 136, 144, 155, 162, 170, 170, 178, 178, 183, 191, 191, 193, 195, 201, 220, 222, 227, 229, 240, 241, 244, 245], "ζ = 1/4*": [8, 9, 16, 22, 23, 32, 34, 34, 35, 38, 39, 39, 40, 43, 50, 55, 59, 60, 61, 64, 65, 69, 87, 91, 97, 98, 101, 101, 107, 109, 110, 113, 119, 119, 125, 125, 133, 134, 137, 142, 158, 163, 170, 170, 175, 175, 185, 191, 191, 192, 197, 201, 221, 222, 228, 229, 241, 241, 244, 245], "ζ = 1/2": [15, 15, 17, 17, 31, 31, 34, 34, 37, 37, 38, 38, 39, 39, 52, 52, 60, 60, 63, 63, 68, 68, 89, 89, 98, 98, 101, 101, 110, 110, 110, 110, 119, 119, 125, 125, 134, 134, 140, 140, 163, 163, 170, 170, 172, 172, 189, 189, 191, 191, 199, 199, 221, 221, 228, 228, 241, 241, 244, 244]}}, "density_of_states": {"bin_width_cm-1": 20, "percent_of_modes": [1, 15, 12, 7, 7, 11, 9, 9, 5, 6, 9, 8, 1]}, "mean_frequency_cm-1": 120, "mean_frequency_by_element_cm-1": {"Tl": 42, "Cd": 99, "Cl": 154}, "debye_temperature_of_the_mean_frequency_K": 231, "widest_gap_cm-1": 0, "zero_point_energy_meV_per_atom": 22.4, "vibrational_free_energy_meV_per_atom": {"50 K": 21, "100 K": 13, "200 K": -16, "298 K": -56, "600 K": -223, "1000 K": -504}, "vibrational_entropy_J_per_K_mol_atoms": {"50 K": 8.9, "100 K": 19.7, "200 K": 34.4, "298 K": 43.9, "600 K": 61.0, "1000 K": 73.6}, "isochoric_heat_capacity_J_per_K_mol_atoms": {"50 K": 11.8, "100 K": 19.0, "200 K": 23.1, "298 K": 24.1, "600 K": 24.7, "1000 K": 24.9}, "isochoric_specific_heat_at_298_K_J_per_g_K": 0.284, "mean_on_site_force_constant_N_per_m": {"Tl": 26, "Cd": 89, "Cl": 56}, "rms_displacement_along_one_axis_at_298_K_Å": {"Tl": 0.168, "Cd": 0.135, "Cl": 0.14}, "rms_displacement_along_one_axis_at_0_K_Å": {"Tl": 0.047, "Cd": 0.046, "Cl": 0.062}, "rms_displacement_by_axis_at_298_K_Å": {"Tl": {"a": 0.183, "b": 0.157, "c": 0.164}, "Cd": {"a": 0.145, "b": 0.118, "c": 0.14}, "Cl": {"a": 0.144, "b": 0.135, "c": 0.141}}}, "ground_state": {"method": "r²SCAN+rVV10", "program": "dft", "energy_above_hull_meV_per_atom": 0, "magnetic_order": "none"}, "notes_on_the_results": {"notes": ["The optical frequencies at Γ are without the shift of the longitudinal modes, which takes none above the highest.", "The zone's boundary is listed only where a wave doubles the cell. The softest mode there has 57% of its kinetic energy on Tl, 23% on Cd and 21% on Cl, and moves the atoms mostly along a. Tl moves furthest.", "The spectrum has no gap wider than 6 cm⁻¹."]}, "run_times": {"this_property": ["r²SCAN+rVV10 single point (20 atoms, 32 k-points): 19 s on 4 vCPUs (AMD EPYC).", "r²SCAN+rVV10 single point, 114 runs: from 9 s (20 atoms, 32 k-points) to 2.4 min (80 atoms, 2×2×2 k-mesh) on 16 vCPUs, summing to 73 min.", "r²SCAN DFPT permittivity and Born charges with their ground state (20 atoms, 20 k-points, further k-points of its own for the field's response): 27 s on 16 vCPUs (Intel Xeon).", "phonopy, phonon spectrum and thermal properties from given force constants (20 atoms): 6 s on 4 vCPUs (Intel Xeon).", "phonopy, phonon density of states from given force constants (20 atoms): 2 s on 4 vCPUs (Intel Xeon).", "phonopy, phonon dispersion from given force constants (20 atoms): 2 s on 4 vCPUs (Intel Xeon).", "Together these used 20 vCPU-hours."]}}